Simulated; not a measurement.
{"formula": "Tl2Cu2USe4", "space_group": "C2/m", "property": "refractive index and optical absorption", "method": {"name": "r²SCAN+rVV10 by independent particles, moved to HSE06's gap, without excitons, local fields, phonons or spin–orbit coupling", "program": "dft", "known_error": "In our test on PbTe, whose gap spin–orbit coupling nearly closes, this method falsely made it a solar cell of 28% efficiency."}, "notes": ["Spin–orbit coupling, which is left out, splits a partly filled f shell, and may change the gap and this spectrum markedly.", "The onsets share the error of HSE06's gap. We have no test on such magnets, and in our tests on four magnetic dioxides of actinides HSE06 missed the measured gap by 0.3 eV on average.", "Coordinates of k are in the reciprocal axes of the conventional cell.", "The remaining notes are on the crystal's structure and ground state.", "A partly filled 5f shell has several states in r²SCAN, and a calculation can end in one that is up to 0.1 eV per atom above the lowest, with another gap and another ranking of the magnetic orders.", "The ground state's moments on uranium are the spins alone, without the orbital moments that spin–orbit coupling brings. The real moments on uranium, and their order, may be quite different, or they may vanish.", "r²SCAN puts the filled 5f levels of uranium too high and the empty ones too low, so the real gap may be much wider than r²SCAN's.", "The ground state's two gaps alone don't show whether spin–orbit coupling has inverted the bands.", "With spin–orbit coupling a gap in r²SCAN+rVV10 is usually too narrow, unless the bands are inverted, so it needn't be nearer the real one than the gap without.", "r²SCAN+rVV10 can choose the wrong magnetic order, or give one to a crystal that really has none."], "caution": "Some of these results are doubtful; see the notes after them.", "values": {"refractive_index_at_long_wavelengths": 2.88, "electronic_permittivity": 8.29, "refractive_index_at_589_nm": 3.31, "refractive_index_at_589_nm_by_polarisation": {"at 4° from c": 3.11, "along b": 3.39, "nearly perpendicular to the bc plane": 3.42}, "birefringence_at_long_wavelengths": 0.156, "birefringence_at_589_nm": 0.308, "abbe_number": null, "onset_of_direct_absorption_at_1_per_μm_eV": 2.19, "onset_above_band_gap_eV": 0.49, "onset_of_direct_absorption_at_10_per_μm_eV": 2.45, "direct_absorption_at_589_nm_per_μm": 0.59, "efficiency_of_an_ideal_solar_cell_0.5_μm_thick_by_direct_absorption_percent": 17.4}, "structure": {"cell": {"a": 14.67, "b": 4.058, "c": 7.881, "beta": 109.3}, "sites": [["Tl", "4i", 0.137, 0, 0.5671], ["Cu", "4i", 0.3158, 0, 0.0098], ["U", "2a", 0, 0, 0], ["Se", "4i", 0.2008, 0, 0.1808], ["Se", "4i", 0.4763, 0, 0.2369]], "relaxed_in": "r²SCAN+rVV10", "starting_structure": "a calculated one from the Alexandria database"}, "ground_state": {"method": "r²SCAN+rVV10", "program": "dft", "energy_above_hull_meV_per_atom": 1, "magnetic_order": "ferromagnetic"}, "notes_on_the_results": {"notes": ["Spin–orbit coupling takes much of r²SCAN+rVV10's gap, so this spectrum, which lacks it, may be far from the real one.", "Every transition is moved up by 1.39 eV, which makes the least direct gap 1.76 eV, as in HSE06. The band gap in HSE06 is 1.70 eV, and without phonons nothing is absorbed between the two.", "The transition across r²SCAN+rVV10's least direct gap, at the zone-boundary point k = (1, 0, −0.5), is forbidden or nearly so: its Kane energy 2|p|²/m is under 0.01 eV. No transition at that point up to 3.0 eV higher has a mean Kane energy of 1 eV.", "Direct absorption that is under 1 per μm, but can still matter in a thick piece, begins at the least direct gap of 1.76 eV.", "Some polarisation reaches 1 per μm at 2.07 eV, and at 2.20 eV all of them do, a spread of 0.13 eV. The first polarisation lies along b and the last nearly perpendicular to the ab plane, 90° apart.", "Up to 9 eV, the mean ε₂, smoothed by 0.1 eV, has peaks of 4.0 at 2.7 eV and 11 at 4.8 eV.", "Light of 589 nm lies above the direct gap, so the index there is the real part of a complex one, which we haven't tested and which can change fast with the wavelength. The mean index rises by 0.3297 from 656 to 486 nm, for an Abbe number of 7.0, which doesn't count, since the crystal absorbs at or near those wavelengths.", "Sunlight (AM1.5G) offers 22.6 mA/cm² above the band gap of 1.70 eV, of which a film 500 nm thick on a mirror, with no reflection at its front, absorbs 13.7 by direct transitions. With only the radiative loss of a perfect absorber with that gap, a film's efficiency would be 17.4%. That is as uncertain as the absorption near the edge.", "The shift exceeds the gap that it corrects, so the strength of the absorption near the edge is uncertain. Where that absorption is strong, the index is uncertain too, even at long wavelengths. In a magnet one shift for all transitions is crude, and those within an ion's own shell, which colour many such crystals, are missing. With Tl and uranium, spin–orbit coupling could lower the edge by anything from almost nothing to about 1.2 eV, and no value from this spectrum is corrected for that. If p, d or f levels of Tl and uranium form a band edge, spin–orbit coupling mixes them, which can brighten a weak or forbidden transition, though not one that parity forbids, and can shrink the spread between polarisations. r²SCAN+rVV10 misplaces the f levels of uranium, so the transitions from or to them are unreliable."]}, "run_times": {"this_property": ["HSE06 single point with band energies, 2 runs (9 atoms, 36 k-points, bands at 4 k-points, spin-polarised): 7.2 to 37 min each on 16 vCPUs (Intel Xeon).", "PBEsol+U single point, 2 runs (9 atoms, 12 k-points, spin-polarised): 12 to 59 s each on 4 vCPUs (Intel Xeon).", "PBEsol+U search for the lowest filling of the orbitals (9 atoms, 12 k-points, spin-polarised, light settings): 1.8 min on 4 vCPUs (Intel Xeon).", "r²SCAN+rVV10 single point with independent-particle optics, 2 runs (9 atoms, 192 k-points, spin-polarised): 6.6 min (1 k-point for the optics, 24 empty bands) and 9.2 min (53 empty bands, k·p interpolation between the k-points) on 16 vCPUs (Intel Xeon).", "Together these used 16 vCPU-hours."]}}